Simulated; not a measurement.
{"formula": "NaScGa2I6", "space_group": "R3", "property": "Bader charges", "method": {"name": "r²SCAN+rVV10, with Bader's analysis of the density", "program": "our DFT code", "known_error": "In our tests on over 100 crystals, our DFT code's and VASP's mean charges of an element differed by 0.01 e in the median, and by about 0.3 e at most, in perchlorates, where our DFT code's match a calculation with all the electrons."}, "notes": ["A Bader charge is not an oxidation state: in a salt it's usually smaller, and in an alloy it also counts how the atoms share the space.", "Our own script averages the atoms' charges, and gives any maximum of the density on a bond between two like atoms of a non-metal or metalloid to those atoms.", "The values leave out spin–orbit coupling.", "The remaining notes are on the crystal's structure and ground state.", "The gap of a halide in r²SCAN+rVV10 is typically 25 to 35% too narrow, by our tests."], "structure": {"cell": {"a": 7.904, "c": 20.639}, "sites": [["Na", "3a", 0, 0, 0], ["Sc", "3a", 0, 0, 0.4947], ["Ga", "3a", 0, 0, 0.3023], ["Ga", "3a", 0, 0, 0.8096], ["I", "9b", 0.0131, 0.3868, 0.2387], ["I", "9b", 0.0495, 0.687, 0.0766]], "relaxed_in": "r²SCAN+rVV10", "starting_structure": "a calculated one from the Alexandria database"}, "values": {"mean_charges_e": {"Na": 0.87, "Sc": 1.8, "Ga": 0.57, "I": -0.64}, "mean_basin_volumes_Å3": {"Na": 10.1, "Sc": 11.5, "Ga": 24.8, "I": 49.5}}, "ground_state": {"method": "r²SCAN+rVV10", "program": "our DFT code", "energy_above_hull_meV_per_atom": 91, "magnetic_order": "none"}, "run_times": {"this_property": ["Our DFT code, r²SCAN+rVV10 single point with Bader charges (10 atoms, 5×5×5 k-mesh): 53 s on 4 vCPUs (Intel Xeon)."]}}